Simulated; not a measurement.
{"formula": "Cs3TaSe4", "space_group": "Pnma", "property": "lattice thermal conductivity", "of": {"temperature_K": 600}, "method": {"name": "the phonons' Boltzmann equation with three-phonon, four-phonon and isotope scattering, and wave-like tunnelling between branches, on forces from r²SCAN+rVV10", "program": "The DFT code, phono3py 4.13 and FourPhonon 1.3, with our own scripts for the force constants", "known_error": "In our tests near 300 K, some in PBEsol, crystals that were too anharmonic for this method or had imaginary modes came out at 0.3 to 4 times the measured value."}, "notes": ["The crystal is taken as perfectly ordered, and any mixing of its elements on one kind of site, as in a solid solution, would usually lower the conductivity, and greatly if their masses differ widely.", "An element's sites are numbered in the order in which the structure lists them.", "Wavevectors q are in the reciprocal axes of the conventional cell.", "The values leave out spin–orbit coupling.", "The remaining notes are on the crystal's structure and ground state.", "The gap in r²SCAN+rVV10 is typically 20 to 30% too narrow, by our tests."], "caution": "Some of these results are doubtful; see the notes after them.", "structure": {"cell": {"a": 10.24, "b": 11.835, "c": 10.239}, "sites": [["Cs", "4c", 0.1452, 0.25, 0.093], ["Cs", "8d", 0.0461, 0.5397, 0.2931], ["Ta", "4c", 0.2203, 0.25, 0.5201], ["Se", "4c", 0.0033, 0.25, 0.4305], ["Se", "4c", 0.2059, 0.25, 0.7531], ["Se", "8d", 0.1675, 0.5825, 0.9527]], "relaxed_in": "r²SCAN+rVV10", "starting_structure": "a calculated one from the Open Quantum Materials Database"}, "values": {"conductivity_W_per_m_K": null}, "ground_state": {"method": "r²SCAN+rVV10", "program": "dft", "energy_above_hull_meV_per_atom": 0, "magnetic_order": "none"}, "notes_on_the_results": {"notes": ["The conductivity isn't settled, since in displacements as large as thermal motion's at 600 K the cubic forces are 30.6% of the harmonic ones, and we trust force constants of the lattice at rest only up to 30%. The fitted force constants give no imaginary phonon.", "Its phonons' widths are on average 16.3% of their frequencies, counting none as over 100%, where we trust this perturbation theory only up to 8%. Without four-phonon scattering, whose calculated rates are unsure once they are so high, the mean width would be 8.7%. The solution itself came to 0.18 W/(m K), as a mean over directions. That and the figures below may be far off, and count as no values. In our tests, crystals that were too anharmonic mostly came out at 0.4 to 0.9 times their measured conductivities, but CuI at 4 times. The force constants were fitted to the forces in 46 randomly displaced supercells, with Born charges found by perturbation theory with r²SCAN.", "By direction, the solution came to 0.18 W/(m K) along a, 0.20 along b and 0.17 along c.", "The heat capacity is 1.06 MJ/(m³ K). In displacements as large as classical thermal motion's, the cubic forces are 31% of the harmonic ones. The strongest bonds set that figure, which says little of a loosely held atom. Over all the modes, most of which carry little heat, the phonons' widths are on average 16.3% of their frequencies, and would be 8.7% without four-phonon scattering. Four-phonon collisions make 34% of the scattering of those that carry the heat.", "Half of the heat is carried by phonons below 20 cm⁻¹, and nine tenths below 65, in a spectrum that reaches 296 and whose widest gap runs from 117 to 260. Half is carried by free paths of over 1.3 nm, in modes that hold 0.94% of the heat capacity. Half is carried by phonons that are faster than 0.92 km/s, and half by those that live longer than 1.5 ps. These medians follow whichever modes still carry the heat, so more scattering can raise them.", "By frequency, in steps of 10 cm⁻¹ from zero, the shares of the heat are 24, 24, 16, 9, 7, 7, 5 and 4%, with 4% above 80. By branch, counted from the lowest at each wavevector, the first 6 carry 9, 28, 14, 6, 3 and 1%, and the other 90 together 39%.", "These are the 8 modes with the largest shares of the heat on this mesh of 125 wavevectors, each with its number of equivalent wavevectors, its frequency, speed and lifetime, and their joint share: branch 2 at q = (1/5, 0, 0), ×2, 8 cm⁻¹, 1.2 km/s, 23 ps, 8.2%; branch 2 at q = (0, 0, 1/5), ×2, 8 cm⁻¹, 1.1 km/s, 23 ps, 7.9%; branch 3 at q = (1/5, 0, 0), ×2, 16 cm⁻¹, 2.2 km/s, 4.2 ps, 5.2%; branch 2 at q = (1/5, 0, 1/5), ×4, 13 cm⁻¹, 1.3 km/s, 4.2 ps, 3.1%; branch 4 at q = (1/5, 0, 1/5), ×4, 21 cm⁻¹, 1.9 km/s, 1.8 ps, 2.8%; branch 3 at q = (0, 0, 1/5), ×2, 16 cm⁻¹, 2.2 km/s, 1.9 ps, 2.5%; branch 2 at q = (1/5, 1/5, 0), ×4, 10 cm⁻¹, 1.1 km/s, 3.9 ps, 2.0%; branch 2 at q = (0, 1/5, 0), ×2, 7 cm⁻¹, 1.2 km/s, 5.3 ps, 1.6%. The modes nearest Γ also stand for the longer waves that the mesh misses, so their shares, and those of the lowest frequencies, depend on the mesh. The four-phonon rates are sampled at random, so the lifetime and share of a mode that is scattered mostly that way can be far off.", "It would be 19% higher without four-phonon scattering, the same with one isotope of each element, and the same by relaxation times. Tunnelling between modes gives 78% of it, or 0.14 W/(m K), which is left out of the shares of the heat above. Our own correction for the longest sound waves, which phono3py's mesh samples poorly, gives 4% of the conductivity. In grains of 100 nm, whose walls scatter every phonon, it is 0.18 W/(m K), or 100% as much. That includes 0.14 W/(m K) of tunnelling, which was calculated again with the walls' scattering added to the modes' widths. Of the heat in those grains, tunnelling aside, half is carried below 21 cm⁻¹ and nine tenths below 67, and the lowest three branches carry 48%. With tunnelling, the conductivity within such a grain is 0.18 W/(m K) along a, 0.20 along b and 0.16 along c. Tunnelling isn't calculated again for the mean values without four-phonon scattering and with one isotope of each element, but is held at 0.14 W/(m K).", "By the fitted force constants, the lowest optical mode at Γ is 17 cm⁻¹, moving the atoms mostly along b, with 61% of its kinetic energy on Cs (47% on Cs1 and 14% on Cs2), 27% on Se (25% on Se3) and 12% on Ta; and the lowest mode of the waves that double the cell, at q = (1/2, 0, 1/2), is 13 cm⁻¹, moving the atoms mostly along b, with 53% of its kinetic energy on Cs (36% on Cs1 and 17% on Cs2), 33% on Se (28% on Se3) and 14% on Ta. Under 40 cm⁻¹ the fit can be off by tens of cm⁻¹, and can hide a weak instability. A mode can be low because its atoms are heavy, so these shares needn't show which atom is held most loosely.", "At 600 K its phonons are strongly damped. Heat then also shifts their frequencies, which is left out, and can change the value by a third or more.", "A separate calculation of its harmonic spectrum, by frozen waves, found no imaginary mode at its own wavevectors."]}, "run_times": {"this_property": ["Drawing of randomly displaced supercells: 2 s on 4 vCPUs (AMD EPYC).", "r²SCAN+rVV10 single point, 50 runs: from 23 s (96 atoms, 2 k-points) to 2.4 min (160 atoms, 4 k-points) on 16 vCPUs, summing to 45 min.", "r²SCAN DFPT permittivity and Born charges with their ground state (32 atoms, 3×3×3 k-mesh, further k-points of its own for the field's response): 72 s on 16 vCPUs (AMD EPYC).", "phono3py and FourPhonon, phonon Boltzmann transport with three-phonon scattering and randomly sampled four-phonon processes, after a fit of force constants to given forces (32 atoms, 125 three-phonon q-points): 5.0 min on 16 vCPUs (Intel Xeon).", "Together these used 14 vCPU-hours."]}}